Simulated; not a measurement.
{"formula": "Mn3NiRh12", "space_group": "P4/mmm", "property": "relaxed structure and formation energy", "method": {"name": "r²SCAN", "program": "dft", "known_error": "On magnetic metals in our tests, it missed measured formation enthalpies by 0.08 eV per atom and volumes by 2% on average. Its competing phases and elements may have used any of our builds. Put on one zero, their energies agreed within 0.13 meV per atom in nine of ten, but about one magnetic run in fifty ended in another state."}, "notes": ["A learned potential took the relaxation's first steps, and DFT finished it. No distortion of lower symmetry was looked for, except any that an order of spins or orbitals brings, so the crystal may be unstable against one.", "The hull is built from a list of measured and predicted phases of these elements, in the same method. Most of those were relaxed by a learned potential and then loosely by DFT, which in a few left the potential's cell as it was.", "In our tests the cohesive energies of 22 transition metals missed by 0.4 eV per atom on average, and a compound carries its elements' errors in proportion.", "The states at the Fermi level are averaged over about 0.1 eV.", "A label such as Mn1 counts that element's sites, in the structure's order.", "The formation energy is relative to antiferromagnetic δ-Mn (lower in r²SCAN than its usual form), ferromagnetic fcc Ni and fcc Rh.", "Our list of phases has no other structure of this formula, so none was compared.", "r²SCAN can give a metal moments that are too large, or that the real one lacks, and can choose the wrong order."], "structure": {"cell": {"a": 3.779, "c": 15.187}, "sites": [["Mn", "1a", 0, 0, 0], ["Mn", "2g", 0, 0, 0.2525], ["Ni", "1b", 0, 0, 0.5], ["Rh", "1c", 0.5, 0.5, 0], ["Rh", "1d", 0.5, 0.5, 0.5], ["Rh", "2h", 0.5, 0.5, 0.2514], ["Rh", "4i", 0, 0.5, 0.1261], ["Rh", "4i", 0, 0.5, 0.3782]], "relaxed_in": "r²SCAN", "before_relaxation": {"source": "a calculated one from the Alexandria database", "space_group": "P4/mmm", "cell": {"a": 3.809, "c": 15.216}, "sites": [["Mn", "1a", 0, 0, 0], ["Mn", "2g", 0, 0, 0.251], ["Ni", "1b", 0, 0, 0.5], ["Rh", "1c", 0.5, 0.5, 0], ["Rh", "1d", 0.5, 0.5, 0.5], ["Rh", "2h", 0.5, 0.5, 0.2507], ["Rh", "4i", 0, 0.5, 0.1255], ["Rh", "4i", 0, 0.5, 0.3758]]}}, "values": {"formation_energy_eV_per_atom": -0.155, "energy_above_hull_meV_per_atom": 21, "cohesive_energy_eV_per_atom": 5.13, "band_gap_eV": 0.0, "states_at_fermi_level_per_eV_per_atom": 1.1, "unenhanced_sommerfeld_coefficient_mJ_per_K2_per_mol_of_atoms": 2.6, "density_g_per_cm3": 11.16, "volume_Å3_per_atom": 13.56, "magnetic_order": "ferrimagnetic", "kind_of_order_is_decided_in_this_method": true, "net_moment_μB_per_formula_unit": 0.95, "dimensions_of_bonding": 3, "is_polar": false, "nearest_neighbours_Å": {"Ni–Rh": 2.64, "Rh–Rh": 2.64, "Mn–Rh": 2.67}, "neighbours": {"Mn1 and Mn2": "12 Rh at 2.67 to 2.69 Å [cuboctahedron]", "Ni": "12 Rh (8 at 2.64 and 4 at 2.67 Å) [cuboctahedron]", "Rh1, Rh3 and Rh4": "4 Mn at 2.67 to 2.69 Å and 8 Rh at 2.67 to 2.70 Å [cuboctahedron]", "Rh2": "8 Rh at 2.64 Å and 4 Ni at 2.67 Å [cuboctahedron]", "Rh5": "2 Ni at 2.64 Å, 8 Rh (2 at 2.64, 4 at 2.67 and 2 at 2.70 Å) and 2 Mn at 2.69 Å [cuboctahedron]"}, "shortest_distances_of_other_pairs_Å": {"Mn–Ni": 3.76, "Mn–Mn": 3.78, "Ni–Ni": 3.78}, "lowest_mixture_of_other_formulas": [{"formula": "MnRh7", "space_group": "Fm-3m", "share_of_atoms": 0.778, "formation_energy_eV_per_atom": -0.129, "structure_is_by_analogy": true}, {"formula": "MnRh", "space_group": "Pm-3m", "share_of_atoms": 0.139, "formation_energy_eV_per_atom": -0.42, "structure_is_from": "the Materials Project"}, {"formula": "MnNi3", "space_group": "Pm-3m", "share_of_atoms": 0.083, "formation_energy_eV_per_atom": -0.203, "structure_is_from": "the Materials Project"}], "energy_above_that_mixture_meV_per_atom": 21}, "run_times": {"relaxation_and_ground_state": ["The learned potential PET-OMat, first guess at the structure, which DFT may not use (16 atoms): 7 s on 4 vCPUs (Intel Xeon).", "r²SCAN single point (16 atoms, 50 k-points, spin-polarised): 42 s on 4 vCPUs (Intel Xeon).", "r²SCAN single point, 16 runs (spin-polarised): from 21 s (16 atoms, 256 k-points, light settings) to 1.9 min (32 atoms, 128 k-points, light settings) on 16 vCPUs (Intel Xeon), summing to 15 min.", "r²SCAN relaxation, 4 runs (16 atoms, spin-polarised): from 25 s (196 k-points, 5 steps) to 2.9 min (972 k-points, 4 steps) on 16 vCPUs (Intel Xeon), summing to 5.4 min.", "r²SCAN single point with band energies (16 atoms, 972 k-points, bands at 111 k-points, spin-polarised): 74 s on 16 vCPUs (Intel Xeon).", "Together these used 5.9 vCPU-hours."]}}